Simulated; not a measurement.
{"formula": "La2CoRuO8", "space_group": "P-1", "property": "magnetic ground state among collinear orders", "method": {"name": "r²SCAN+U (U = 2.3 eV on Co)", "program": "dft", "known_error": "On oxides and halides with a U in our tests, it told rightly whether a magnet has a net moment or is an antiferromagnet in 158 of 184, missed measured ordered moments by 0.3 μB on average, and gave an order to 10 of 11 that really have none. Its competing phases and elements may have used any of our builds. Put on one zero, their energies agreed within 0.13 meV per atom in nine of ten, but about one magnetic run in fifty ended in another state."}, "notes": ["The moments are spins alone, and a site's is that within a sphere whose radius is about 0.4 of its atom's shortest bond. That holds only a third to three quarters of a 4d or 5d ion's spin.", "A label such as O1 counts that element's sites, in the structure's order."], "caution": "Some of these results are doubtful; see the notes after them.", "structure": {"cell": {"a": 4.29, "b": 5.206, "c": 6.939, "alpha": 85.26, "beta": 87.86, "gamma": 84.57}, "sites": [["La", "2i", 0.2981, 0.4891, 0.7541], ["Co", "1a", 0, 0, 0], ["Ru", "1b", 0, 0, 0.5], ["O", "2i", 0.1971, 0.0078, 0.7566], ["O", "2i", 0.2062, 0.6817, 0.059], ["O", "2i", 0.1961, 0.2897, 0.3891], ["O", "2i", 0.3158, 0.7794, 0.4297]], "relaxed_in": "r²SCAN+U (U = 2.3 eV on Co)", "starting_structure": "a calculated one from the Alexandria database"}, "values": {"magnetic_order": "antiferromagnetic", "kind_of_order_is_decided_in_this_method": true, "net_moment_μB_per_formula_unit": 0.0, "site_moments_μB": {"Co": [1.73, -1.73], "Ru": [0.4, -0.4], "O1": [0.03, -0.03], "O2": [0.03, -0.03], "O3": [0.18, -0.18], "O4": [0.04, -0.04]}, "list_of_orders": [{"order": "the ground state's order (spins opposed in all of the Co–Ru pairs at 3.47 Å, all of the Co–Co pairs at 4.29 Å and none at 5.22 Å)", "energy_meV_per_magnetic_atom": -5.7}, {"order": "spins opposed in all of the Co–Ru pairs at 3.47 Å, all of the Co–Co pairs at 4.29 Å and all at 5.22 Å", "energy_meV_per_magnetic_atom": -4.9}, {"order": "spins opposed in all of the Co–Ru pairs at 3.47 Å, none of the Co–Co pairs at 4.29 Å and all at 5.22 Å", "energy_meV_per_magnetic_atom": -4.5}, {"order": "Co opposed to Ru (spins opposed in all of the Co–Ru pairs at 3.47 Å, none of the Co–Co pairs at 4.29 Å and none at 5.22 Å)", "energy_meV_per_magnetic_atom": -4.1}, {"order": "parallel spins", "energy_meV_per_magnetic_atom": 0}]}, "ground_state": {"method": "r²SCAN+U", "program": "dft", "energy_above_hull_meV_per_atom": 141}, "notes_on_the_results": {"notes": ["By their coarse meshes of k-points, the list's energies can be several meV off.", "Spins are opposed in all of the Co–Ru pairs at 3.47 Å and in all of the Co–Co pairs at 4.29 Å. The spins form alternating (102) layers, 2.7 Å apart.", "This is the lowest state found from 17 collinear starts. The list's distances and energies, per Co or Ru atom, are from rougher runs with fewer k-points, on the structure relaxed from parallel spins. With the two compared states relaxed and with the full k-points, this state lies 7.3 meV per Co or Ru atom below parallel spins. The list leaves out further states, from −4.0 up.", "The electrons with a U may settle in several states, and this is the lowest that a search found in this cell.", "The crystal has moments on Ru, which has no U, and in our tests on such compounds the gap in r²SCAN+U was typically a third of HSE06's.", "The ground state leaves out spin–orbit coupling, which is strong on Ru, and can change or remove the moments, and with them the order and any gap."]}}